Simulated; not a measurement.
{"material": "AuSn₂ with Co on 4 of 8 Au sites", "family": "alloyed compounds of solder joints and wire bonds", "design": {"compound": "AuSn2", "pad_additive": "Co", "pad_percent": 50, "solder_additive": "none", "solder_percent": 10}, "formula": "AuCoSn4", "started_from": "a measured structure of the plain compound (Zeitschrift für Naturforschung B 61, 108, 2006; Crystallography Open Database 7209398)", "space_group_of_that_start": "Pbca", "method": "r²SCAN, at 0 K, with the cell and atoms relaxed and without spin–orbit coupling", "check_against_measurements": {"summary": "For plain compounds the change of volume passed its check against diffraction, where differences between two missed by 1.6 percentage points (root mean square, 106 crystals), or 2.1 for those of Fe and Co (19). So did an additive's effect on it in alloys without Fe or Co, missing by 0.8 in 10 series. The heat was compared with calorimetry on 52 crystals, and on 11 additions, whose effects it missed by 3.7 kJ for each mole of atoms, against a bar of 2.5, and the energy above rivals is unchecked.", "properties": {"change of volume": {"bar": "missed, with an error in an additive's effect of 1.01 percentage points in alloys with Fe or Co, the only ones that missed, against a bar of 1 and 1.7 for predicting no change", "least_change_taken_as_resolved": "2.2 percentage points"}, "heat of reaction": {"bar": "missed, with an error in a change of 11 kJ for each mole of atoms, against a bar of 8 and 27 for predicting no change", "least_change_taken_as_resolved": "11.1 kJ/mol of atoms"}}}, "warnings": "The compound is in the lowest of the ordered structures that were tried, which isn't always the one that is known, and it may form only when hot or under pressure. Most measured compounds of Cu, Ni, Fe and Co give out more heat than is calculated, so a positive heat needn't mean that one doesn't form. The rivals are the elements and a list of binary compounds, calculated in the same way, with no solid solutions or ternary compounds. Phonons aren't tested.", "volume_change_on_forming_from_the_solid_elements_percent": -4.29, "heat_of_formation_kJ_per_mole_of_atoms": -5.48, "energy_above_its_rivals_kJ_per_mole_of_atoms": 3.18, "rivals_lowest_mixture_by_shares_of_the_atoms": {"Sn": 0.167, "AuSn2": 0.5, "CoSn": 0.333}, "largest_move_of_an_atom_on_relaxing_angstrom": 0.65, "largest_strain_of_the_cells_shape_percent": 2.2, "passes_the_test_of_stability": false, "test_of_stability": "On relaxing, no atom moves by over 0.6 Å and the cell's shape strains by at most 12%. The crystal also lies at most 5 kJ for each mole of atoms above its rivals, or, if the compound without additives already lies above its own rivals, at most 5 kJ more than that.", "volume_cubic_angstrom_per_atom": 22.08, "density_g_per_cm3": 9.159, "structure_before_relaxing": {"cell_angstrom": [[6.8198, 0.0, 0.0], [0.0, 11.4519, 0.0], [0.0, 0.0, 6.7099]], "symbols": ["Au", "Au", "Au", "Au", "Co", "Co", "Co", "Co", "Sn", "Sn", "Sn", "Sn", "Sn", "Sn", "Sn", "Sn", "Sn", "Sn", "Sn", "Sn", "Sn", "Sn", "Sn", "Sn"], "fractional_positions": [[0.1081, 0.1165, 0.0118], [0.8919, 0.8835, 0.9882], [0.8919, 0.6165, 0.4882], [0.1081, 0.3835, 0.5118], [0.3919, 0.8835, 0.5118], [0.6081, 0.1165, 0.4882], [0.6081, 0.3835, 0.9882], [0.3919, 0.6165, 0.0118], [0.0278, 0.6723, 0.1291], [0.9722, 0.3277, 0.8709], [0.9722, 0.1723, 0.3709], [0.0278, 0.8277, 0.6291], [0.4722, 0.3277, 0.6291], [0.5278, 0.6723, 0.3709], [0.5278, 0.8277, 0.8709], [0.4722, 0.1723, 0.1291], [0.2488, 0.4106, 0.1474], [0.7512, 0.5894, 0.8526], [0.7512, 0.9106, 0.3526], [0.2488, 0.0894, 0.6474], [0.2512, 0.5894, 0.6474], [0.7488, 0.4106, 0.3526], [0.7488, 0.0894, 0.8526], [0.2512, 0.9106, 0.1474]]}, "structure_after_relaxing": {"cell_angstrom": [[6.8823, 0.0, 0.11], [0.0, 11.3653, -0.0], [0.1048, -0.0, 6.7766]], "symbols": ["Au", "Au", "Au", "Au", "Co", "Co", "Co", "Co", "Sn", "Sn", "Sn", "Sn", "Sn", "Sn", "Sn", "Sn", "Sn", "Sn", "Sn", "Sn", "Sn", "Sn", "Sn", "Sn"], "fractional_positions": [[0.14224, 0.09886, 0.00297], [0.85776, 0.90114, 0.99703], [0.85776, 0.59886, 0.49703], [0.14224, 0.40114, 0.50297], [0.35145, 0.84361, 0.51868], [0.64855, 0.15639, 0.48132], [0.64855, 0.34361, 0.98132], [0.35145, 0.65639, 0.01868], [-0.01428, 0.6633, 0.10214], [1.01428, 0.3367, 0.89786], [1.01428, 0.1633, 0.39786], [-0.01428, 0.8367, 0.60214], [0.48232, 0.32778, 0.65567], [0.51768, 0.67222, 0.34433], [0.51768, 0.82778, 0.84433], [0.48232, 0.17222, 0.15567], [0.32677, 0.44152, 0.1281], [0.67323, 0.55848, 0.8719], [0.67323, 0.94152, 0.3719], [0.32677, 0.05848, 0.6281], [0.22726, 0.62286, 0.67398], [0.77274, 0.37714, 0.32602], [0.77274, 0.12286, 0.82602], [0.22726, 0.87714, 0.17398]]}, "additives_sites": "One ordered arrangement, the lowest that the learned potential PET-MAD found on relaxing candidates. It also gave the starting volume.", "unused_percentage": "Where the design's additive is \"none\", nothing is added, and the percentage beside it has no effect.", "run_times": ["search of arrangements with the learned potential PET-MAD (24 atoms): 84 s on 16 vCPUs (AMD EPYC).", "r²SCAN relaxation of the cell (24 atoms): 3,955 s on 16 vCPUs (Intel Xeon).", "r²SCAN relaxation of the cell (24 atoms): 3,586 s on 60 vCPUs (AMD EPYC).", "r²SCAN bands in the DFT code (24 atoms): 149 s on 16 vCPUs (Intel Xeon)."]}